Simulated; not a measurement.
{"formula": "K2SmHoTe4", "space_group": "P2/m", "property": "band gap", "method": {"name": "HSE06, without phonons or spin–orbit coupling, but for the values that name the coupling", "program": "our DFT code", "known_error": "In our tests on six semiconductors with 4f electrons in the core, HSE06's gap was narrower than the measured one, mostly an edge of absorption, by 0.35 eV on average and by up to 0.6."}, "notes": ["Real 4f levels can lie within the gap, and absorb light below it.", "Coordinates of k are in the reciprocal axes of the conventional cell.", "The remaining notes are on the crystal's structure and ground state.", "Sm and Ho are calculated as trivalent, with their 4f electrons held in the core, so those moments and levels are left out. Their PAW files are pslibrary's, regenerated with an added f projector that was set by agreement with VASP.", "Sm's empty 4f level may really lie below the conduction band, and narrow the gap.", "The ground state's values with spin–orbit coupling are our DFT code's without it, plus the changes that VASP finds in r²SCAN, since our DFT code can't add it with our PAW files that hold 4f electrons in the core."], "caution": "The crystal's structure or ground state is in some doubt; see the notes after the results.", "structure": {"cell": {"a": 7.766, "b": 4.482, "c": 8.507, "beta": 107.7}, "sites": [["K", "1a", 0, 0, 0], ["K", "1e", 0.5, 0.5, 0], ["Sm", "1f", 0, 0.5, 0.5], ["Ho", "1g", 0.5, 0, 0.5], ["Te", "2m", 0.2433, 0, 0.7144], ["Te", "2n", 0.2679, 0.5, 0.2884]], "relaxed_in": "r²SCAN+rVV10", "starting_structure": "a calculated one from the Alexandria database"}, "values": {"band_gap_eV": 1.87, "gap_type": "direct", "valence_top_at": "Γ", "conduction_bottom_at": "Γ", "least_direct_gap_eV": 1.87, "band_gap_with_spin_orbit_eV": 1.57, "least_direct_gap_with_spin_orbit_eV": 1.57}, "ground_state": {"method": "r²SCAN+rVV10", "program": "our DFT code", "energy_above_hull_meV_per_atom": 2, "band_gap_eV": 1.51, "band_gap_with_spin_orbit_eV": 1.21, "magnetic_order_without_4f_moments": "none"}, "notes_on_the_results": {"notes": ["The conduction bands are as low at the zone-boundary point k = (0.5, 0.5, −0.5), to within 0.01 eV.", "The gap with spin–orbit coupling is HSE06's, less the 0.30 eV that the coupling takes from the gap in VASP's r²SCAN on this structure. That is only an estimate, and may be too wide, since VASP's band edges weren't searched for. The least direct gap with it is estimated in the same way. The coupling can't be added in our DFT code, since our PAW files with 4f electrons in the core are only scalar-relativistic.", "The remaining notes are on the crystal's structure and ground state.", "The ground state's band edges weren't searched for again with spin–orbit coupling, so its gap with that may be too wide."]}, "run_times": {"this_property": ["Our DFT code, HSE06 single point with band energies (8 atoms, 45 k-points, bands at 4 k-points): 1.9 min on 16 vCPUs (Intel Xeon)."]}}